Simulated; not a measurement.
{"material": "amorphous Hf₅₁Zr₂₃Nb₁₈Si₈ oxide", "family": "amorphous high-κ oxides", "design": {"base": "Hf", "second": "Nb", "second_percent": 18, "third": "Si", "third_percent": 8, "fourth": "Zr", "fourth_percent": 23, "nitrogen": 0}, "nominal_atomic_percent": {"Hf": 16.5, "Nb": 5.83, "O": 67.64, "Si": 2.59, "Zr": 7.44}, "method": "One cell of this glass, which learned potentials quenched from the melt and DFT then relaxed. One cell's values scatter about the glass's. Springs kept the hot anions from pairing. So fast a quench leaves more disorder than a real glass has, and the composition may really crystallise or unmix. VASP then calculated the cells in r²SCAN+rVV10 at one k-point, without spin. A cell counts as relaxed if no force is over 0.15 eV/Å. A learned potential proposes how the ions follow a strain or a field, and directions in which it slides are pinned. That can leave one cell's modulus a fifth too high. The moduli are Voigt's averages, an upper bound. Neighbours are counted within 1.32 times the cation's usual distance to its three nearest anions, and their means are over the cations. The mean bond length averages each kind of bond's median. The formation energy is from the elements' crystals and molecules, whose runs had their own cutoff and k-meshes, with no correction. The electrons' responses are plain r²SCAN's. The spectrum is of independent electrons on a finer mesh, with the empty bands raised by HSE06's shift. Tauc's line is fitted where α is 30,000 to 200,000 per cm, and no gap is given where it ends well below the cells' lowest transitions. The index is at 633 nm, from ε∞ in a finite field, with that spectrum's dispersion.", "check_against_measurements": {"summary": "Against measurements on dense films and bulk glasses of oxides and oxynitrides, this method's mean error, and its root-mean-square error in a change, were: density 1% low and 5% (45 cases); Young's modulus 18% low and 21% (29 cases); index 1% high and 3% (34 cases); dielectric constant κ 3% low and 37% (76 cases); Tauc gap 13% low and 23% (31 cases, and 1 with no value). Over amorphous materials of all sorts, they were 1% high and 2% for 50 bond lengths, and 1% high and 13% for 53 coordination numbers. No formation energy or thermal conductivity was compared.", "properties": {"density": {"bar": "met", "least_change_taken_as_resolved": "12%"}, "Young's modulus": {"bar": "missed, with an error in a change of 21% (23% among films), against a bar of 11% and 64% for predicting no change", "least_change_taken_as_resolved": "26%"}, "refractive index": {"bar": "missed, with an error in a change of 4.1% among films, against a bar of 3.5% and 19% for predicting no change", "least_change_taken_as_resolved": "7%"}, "dielectric constant κ": {"bar": "missed, with an error in a change of 37% (45% among films), against a bar of 15% and 90% for predicting no change", "least_change_taken_as_resolved": "57%"}, "Tauc gap": {"bar": "missed, with an error in a change of 23%, against a bar of 9% and 39% for predicting no change", "least_change_taken_as_resolved": "26%"}, "mean bond length": {"bar": "missed, with an error in a change of 2.7% among films, against a bar of 2% and 22% for predicting no change", "least_change_taken_as_resolved": "4%"}, "mean coordination number": {"bar": "missed, with an error in a change of 13% (15% among films), against a bar of 10% and 69% for predicting no change", "least_change_taken_as_resolved": "17%"}}}, "atoms_in_the_cell": {"Hf": 17, "Nb": 6, "O": 69, "Si": 2, "Zr": 8}, "density_g_per_cm3": 7.325, "youngs_modulus_gpa": 129.202, "mean_coordination": 6.424, "mean_bond_length_angstrom": 2.096, "formation_energy_ev_per_atom": -3.483, "static_dielectric_constant": 21.639, "refractive_index": 2.156, "tauc_gap_ev": 4.288, "bulk_modulus_gpa": 124.568, "shear_modulus_gpa": 48.677, "electronic_dielectric_constant": 4.482, "hse06_gap_between_levels_at_gamma_ev": 4.176, "failures": [], "structure_from_the_learned_potential": {"cubic_cell_side_angstrom": 10.797, "positions_angstrom": {"Hf": [[1.817, 4.231, 8.476], [3.885, 4.565, 0.482], [6.932, 2.847, 0.018], [10.425, 6.86, 2.614], [5.548, 7.894, 0.273], [8.479, 2.148, 2.899], [7.643, 10.445, 0.402], [8.875, 6.84, 5.85], [7.273, 4.084, 5.362], [2.556, 1.237, 4.695], [1.352, 6.831, 5.968], [0.062, 10.706, 2.31], [4.021, 8.594, 5.559], [10.522, 3.937, 0.726], [3.401, 7.586, 8.651], [7.674, 5.704, 1.113], [4.782, 2.813, 7.55]], "Nb": [[4.888, 10.431, 9.042], [0.056, 9.108, 7.932], [0.019, 0.719, 10.01], [10.293, 3.345, 5.922], [5.775, 0.436, 5.545], [5.159, 2.622, 3.082]], "O": [[10.131, 9.633, 6.205], [6.537, 2.331, 6.334], [1.769, 8.454, 7.302], [3.877, 10.478, 4.987], [3.777, 4.972, 2.533], [5.982, 4.844, 0.041], [1.429, 10.444, 8.782], [1.302, 2.126, 8.801], [2.295, 5.395, 4.79], [10.026, 1.894, 7.008], [4.299, 9.227, 7.572], [5.224, 6.887, 9.105], [3.637, 3.837, 9.399], [1.828, 3.869, 0.998], [0.622, 4.675, 6.81], [5.124, 2.961, 1.207], [7.63, 1.228, 9.735], [7.878, 0.15, 6.038], [1.582, 6.386, 2.363], [6.832, 9.125, 1.671], [4.316, 1.766, 5.785], [9.352, 0.096, 3.796], [3.619, 6.851, 6.697], [4.736, 7.072, 4.274], [6.398, 9.517, 9.836], [4.057, 8.829, 1.878], [5.7, 4.762, 6.992], [5.255, 3.896, 4.642], [8.104, 6.489, 7.808], [7.032, 6.268, 5.107], [6.288, 3.14, 8.893], [4.558, 0.588, 10.663], [5.944, 6.715, 1.957], [10.354, 8.21, 9.487], [9.631, 10.555, 0.545], [6.418, 1.253, 3.98], [8.358, 3.681, 7.21], [3.781, 6.589, 0.459], [10.428, 7.152, 7.254], [5.976, 0.473, 7.662], [3.213, 2.814, 3.576], [7.239, 1.281, 1.467], [8.383, 8.584, 4.74], [10.069, 2.325, 10.298], [10.308, 1.971, 2.112], [9.204, 4.977, 5.3], [10.632, 6.988, 4.672], [7.429, 7.095, 10.511], [3.624, 1.142, 8.283], [3.202, 3.909, 6.868], [10.608, 4.614, 2.696], [0.892, 2.815, 4.684], [2.075, 6.169, 8.748], [8.78, 2.669, 4.779], [8.358, 6.718, 2.781], [8.244, 4.74, 9.857], [3.818, 9.023, 10.074], [6.998, 3.6, 3.181], [8.43, 3.633, 1.231], [9.753, 10.683, 8.669], [5.944, 9.277, 5.013], [4.378, 0.898, 2.604], [10.727, 8.747, 2.277], [2.366, 8.044, 4.591], [0.132, 4.707, 9.6], [9.791, 6.03, 0.687], [1.87, 0.132, 3.132], [1.71, 0.81, 6.436], [1.382, 0.249, 0.591]], "Si": [[2.048, 0.943, 7.972], [8.941, 10.074, 5.168]], "Zr": [[4.172, 5.241, 5.549], [6.703, 7.762, 3.598], [8.024, 1.732, 7.674], [3.359, 10.634, 1.356], [3.422, 7.012, 2.603], [1.766, 4.261, 3.122], [9.636, 6.256, 9.286], [6.616, 5.398, 8.767]]}}, "structure_relaxed_by_dft": {"cubic_cell_side_angstrom": 10.751, "positions_angstrom": {"Hf": [[1.8, 4.224, 8.414], [3.863, 4.558, 0.496], [6.899, 2.836, 0.007], [10.366, 6.814, 2.635], [5.509, 7.835, 0.276], [8.476, 2.164, 2.872], [7.586, 10.396, 0.426], [8.824, 6.806, 5.826], [7.235, 4.06, 5.338], [2.539, 1.239, 4.668], [1.357, 6.74, 6.014], [0.081, 10.655, 2.286], [3.98, 8.569, 5.552], [10.473, 3.906, 0.714], [3.368, 7.577, 8.65], [7.634, 5.666, 1.139], [4.746, 2.835, 7.508]], "Nb": [[4.915, 10.396, 9.013], [0.062, 9.07, 7.876], [10.739, 0.721, 9.968], [10.23, 3.319, 5.896], [5.756, 0.43, 5.526], [5.155, 2.58, 3.06]], "O": [[10.122, 9.621, 6.151], [6.511, 2.315, 6.326], [1.781, 8.464, 7.211], [3.873, 10.443, 4.957], [3.763, 4.978, 2.526], [5.952, 4.831, 0.043], [1.415, 10.396, 8.759], [1.303, 2.136, 8.782], [2.318, 5.382, 4.749], [10.003, 1.867, 6.984], [4.264, 9.193, 7.582], [5.194, 6.875, 9.067], [3.606, 3.872, 9.349], [1.821, 3.849, 0.993], [0.609, 4.671, 6.744], [5.103, 2.954, 1.197], [7.549, 1.178, 9.703], [7.86, 0.157, 6.0], [1.54, 6.321, 2.33], [6.803, 9.073, 1.716], [4.29, 1.76, 5.764], [9.32, 0.116, 3.751], [3.63, 6.829, 6.693], [4.721, 7.055, 4.262], [6.388, 9.429, 9.809], [4.054, 8.779, 1.892], [5.682, 4.737, 6.952], [5.218, 3.839, 4.627], [8.066, 6.466, 7.784], [6.97, 6.223, 5.109], [6.255, 3.126, 8.852], [4.629, 0.602, 10.644], [5.901, 6.666, 1.945], [10.34, 8.205, 9.468], [9.571, 10.505, 0.551], [6.427, 1.243, 3.971], [8.347, 3.657, 7.176], [3.717, 6.575, 0.406], [10.372, 7.138, 7.238], [5.984, 0.426, 7.609], [3.203, 2.783, 3.517], [7.213, 1.293, 1.48], [8.356, 8.554, 4.702], [9.953, 2.323, 10.198], [10.301, 1.969, 2.045], [9.149, 4.951, 5.266], [10.603, 6.936, 4.686], [7.412, 7.05, 10.47], [3.628, 1.15, 8.282], [3.183, 3.927, 6.822], [10.525, 4.557, 2.703], [0.894, 2.786, 4.656], [1.98, 6.194, 8.534], [8.749, 2.635, 4.76], [8.306, 6.668, 2.811], [8.209, 4.7, 9.819], [3.786, 9.031, 10.077], [6.973, 3.599, 3.17], [8.391, 3.623, 1.235], [9.685, 10.641, 8.617], [5.92, 9.221, 5.03], [4.397, 0.864, 2.592], [10.681, 8.703, 2.273], [2.37, 7.978, 4.542], [0.148, 4.714, 9.568], [9.741, 5.994, 0.708], [1.889, 0.117, 3.101], [1.724, 0.807, 6.423], [1.375, 0.251, 0.569]], "Si": [[2.05, 0.942, 7.963], [8.92, 10.042, 5.124]], "Zr": [[4.213, 5.275, 5.485], [6.659, 7.754, 3.57], [8.001, 1.697, 7.661], [3.356, 10.568, 1.322], [3.352, 7.003, 2.637], [1.743, 4.226, 3.116], [9.585, 6.264, 9.284], [6.587, 5.377, 8.731]]}}, "run_times": ["melt and quench on the learned potential PET-MAD-S 1.6 (with VASP's single points, to correct its pressure), 6 runs (99 to 102 atoms): 6,951 to 10,820 s each on 4 vCPUs (AMD EPYC).", "r²SCAN+rVV10 relaxation in VASP, 6 runs (99 to 102 atoms): 427 to 1,256 s each on 16 vCPUs (AMD EPYC, Intel Xeon).", "r²SCAN response to a field in VASP, 4 runs (99 to 102 atoms): 1,614 to 2,801 s each on 16 vCPUs (AMD EPYC, Intel Xeon).", "r²SCAN+rVV10 force constants in VASP, 4 runs (99 to 102 atoms): 493 to 923 s each on 16 vCPUs (AMD EPYC, Intel Xeon).", "r²SCAN+rVV10 elastic constants in VASP, 6 runs (99 to 102 atoms): 948 to 1,293 s each on 16 vCPUs (AMD EPYC, Intel Xeon).", "HSE06 levels in VASP, 4 runs (99 to 102 atoms): 252 to 316 s each on 16 vCPUs (AMD EPYC).", "r²SCAN optical spectrum in VASP, 4 runs (99 to 102 atoms): 805 to 1,136 s each on 16 vCPUs (AMD EPYC, Intel Xeon)."]}